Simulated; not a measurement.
{"formula": "MnCr2MoO8", "space_group": "Cmmm", "property": "electric field gradients and quadrupole couplings", "method": {"name": "r²SCAN+U (U = 1.7 eV on Mn, 1 eV on Cr and 2.7 eV on Mo)", "program": "dft", "known_error": "In our tests on 74 crystals, none a known magnet or with a U, 83 quadrupole couplings lay typically 10% from the measured ones, but small ones can be far off, and in four salts with nearly degenerate d orbitals Fe's Mössbauer splittings were mostly 1.6 to 3 times too large."}, "notes": ["The gradients are for atoms at rest. Vzz is the tensor's principal value of largest size. A coupling is the size of eQVzz/h, for the isotope's tabulated quadrupole moment Q (Stone, IAEA, INDC(NDS)-0833, 2021). A site's number counts its element's sites in the structure's order.", "The gradients are those of the magnetic state, whose order, uneven filling of the orbitals or slight distortion can give a site a gradient or an asymmetry that the structure's symmetry forbids. Where it makes a site's atoms differ, the largest is given. An NQR line leaves out the hyperfine field of that order, which would split it.", "The remaining notes are on the crystal's structure and ground state.", "r²SCAN+U can choose the wrong magnetic order, or give one to a crystal that really has none."], "caution": "Some of these results are doubtful; see the notes after them.", "structure": {"cell": {"a": 6.33, "b": 6.382, "c": 5.951}, "sites": [["Mn", "2a", 0, 0, 0], ["Cr", "4l", 0, 0.5, 0.2427], ["Mo", "2d", 0, 0, 0.5], ["O", "4g", 0.303, 0, 0], ["O", "4h", 0.3038, 0, 0.5], ["O", "8n", 0, 0.1947, 0.2452]], "relaxed_in": "r²SCAN+U (U = 1.7 eV on Mn, 1 eV on Cr and 2.7 eV on Mo)", "starting_structure": "a calculated one from the Alexandria database"}, "values": {"sites": {"Mn": {"Vzz_1e21_V_per_m2": -2.81, "asymmetry": 0.67, "Vzz_axis": "along a (towards a neighbouring O)", "isotope": "55Mn", "quadrupole_coupling_size_MHz": 22.4, "highest_NQR_line_MHz": 6.27}, "Cr": {"Vzz_1e21_V_per_m2": -3.06, "asymmetry": 0.52, "isotope": "53Cr", "quadrupole_coupling_size_MHz": 11.1, "highest_NQR_line_MHz": 5.79}, "Mo": {"Vzz_1e21_V_per_m2": -7.05, "asymmetry": 0.11, "isotope": "95Mo", "quadrupole_coupling_size_MHz": 3.75, "highest_NQR_line_MHz": 1.12}, "O1": {"Vzz_1e21_V_per_m2": 5.64, "asymmetry": 0.76, "isotope": "17O", "quadrupole_coupling_size_MHz": 3.49, "highest_NQR_line_MHz": 0.961}, "O2": {"Vzz_1e21_V_per_m2": -2.33, "asymmetry": 0.07, "isotope": "17O", "quadrupole_coupling_size_MHz": 1.44, "highest_NQR_line_MHz": 0.432}, "O3": {"Vzz_1e21_V_per_m2": -6.09, "asymmetry": 0.93, "isotope": "17O", "quadrupole_coupling_size_MHz": 3.77, "highest_NQR_line_MHz": 1.01}}}, "ground_state": {"method": "r²SCAN+U", "program": "dft", "energy_above_hull_meV_per_atom": 38, "magnetic_order": "ferromagnetic"}, "notes_on_the_results": {"notes": ["By Löwdin's projections, Mn's d orbitals hold 4.93 electrons, and dxy + dx²−y² − (dxz + dyz)/2 − dz² is −0.08, with z along the axis of Vzz. These counts move charge from anions to cations, so they compare only between sites with like neighbours, and to about 0.03 electron. A positive imbalance makes Vzz more positive, but uneven p orbitals, which aren't counted, often outweigh it.", "At Cr, Mo, O1, O2 and O3, a coarser mesh of k-points may change the gradient by up to a quarter, or by 0.04 × 10²¹ V/m² where it is small.", "Where the asymmetry is near 1, Vzz's sign and axis say little.", "The remaining notes are on the crystal's structure and ground state.", "The electrons with a U may settle in several states, and this is the lowest that a search found in this cell.", "The crystal comes out as a metal with its U, which suits insulators: a U favours moments, and an order of charges or orbitals that would open a gap can be missed."]}, "run_times": {"this_property": ["r²SCAN+U single point with electric field gradients, 2 runs (12 atoms, spin-polarised): 40 s (720 k-points) and 57 s (1,568 k-points) on 16 vCPUs (AMD EPYC).", "r²SCAN+U single point (12 atoms, 720 k-points, spin-polarised): 33 s on 16 vCPUs (AMD EPYC).", "Together these used 35 vCPU-minutes."]}}